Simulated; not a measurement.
{"material": "amorphous Al₆₀Sr₄₀ oxide", "nominal_atomic_percent": {"Al": 26.09, "O": 56.52, "Sr": 17.39}, "how_its_cells_were_made": "The learned potential PET-MAD-S 1.6 cooled 6 melts of about 100 atoms (starting temperature 3200 to 4000 K) at 71 to 88 K/ps, with its pressure corrected to DFT's, to 45% of their starting temperature, and then to 300 K in a few ps. VASP, in r²SCAN+rVV10 without spin, then relaxed each glass's atoms and volume at 0 K. Springs kept the hot anions from pairing. So fast a quench leaves more disorder than a real glass has, and the composition may really crystallise or unmix.", "cell": "Number 4 of 6. One cell's values scatter about the glass's.", "atoms_in_the_cell": {"Al": 26, "O": 56, "Sr": 17}, "structure": {"method": "A learned potential's quench, last relaxed in r²SCAN+rVV10 by our DFT code.", "cubic_cell_side_angstrom": 11.249, "positions_angstrom": {"Al": [[7.51, 6.7, 7.95], [7.69, 11.2, 6.34], [5.92, 2.45, 5.71], [5.91, 5.16, 4.26], [4.42, 6.42, 6.4], [3.67, 1.97, 4.69], [10.9, 10.92, 0.06], [4.93, 10.64, 10.81], [3.2, 9.0, 1.53], [7.6, 6.97, 11.13], [1.49, 0.18, 5.3], [3.71, 4.06, 2.29], [9.89, 3.24, 1.75], [2.02, 8.59, 6.93], [6.59, 9.76, 1.79], [3.62, 3.5, 7.84], [0.58, 2.39, 7.31], [0.29, 7.03, 4.71], [0.39, 9.69, 2.83], [4.54, 2.34, 10.89], [3.03, 6.54, 3.6], [1.34, 8.16, 10.32], [9.53, 3.95, 8.37], [7.73, 0.91, 0.19], [10.5, 5.82, 10.85], [9.46, 0.99, 8.88]], "O": [[8.73, 10.49, 5.17], [2.95, 3.07, 3.56], [6.05, 6.79, 6.95], [10.5, 10.41, 1.69], [10.64, 3.69, 7.01], [1.92, 3.12, 8.24], [4.65, 3.01, 9.22], [0.22, 9.54, 10.31], [10.34, 4.83, 1.06], [7.41, 0.07, 1.77], [5.36, 1.7, 4.24], [4.4, 10.06, 9.25], [8.56, 11.06, 7.92], [1.15, 1.85, 5.75], [3.61, 5.25, 7.47], [6.23, 2.18, 0.11], [7.25, 1.65, 6.42], [8.62, 7.99, 7.5], [6.31, 4.09, 5.52], [9.15, 3.21, 3.38], [3.07, 5.63, 2.14], [11.08, 1.05, 8.18], [6.32, 9.04, 3.33], [9.32, 7.08, 10.9], [0.59, 7.79, 6.29], [0.25, 2.59, 2.05], [3.83, 0.76, 10.9], [1.94, 8.19, 8.63], [10.28, 5.86, 4.6], [7.13, 5.57, 0.73], [7.21, 8.43, 0.77], [6.65, 11.01, 10.45], [1.77, 10.32, 6.67], [3.58, 7.98, 6.47], [6.82, 7.05, 9.56], [0.8, 6.51, 10.45], [8.74, 2.28, 0.84], [11.2, 8.1, 3.36], [7.27, 6.17, 3.91], [5.37, 4.39, 2.78], [8.7, 2.54, 8.99], [1.73, 6.05, 4.6], [2.86, 8.32, 11.21], [2.98, 0.4, 4.42], [6.19, 10.31, 6.43], [0.85, 0.91, 11.05], [3.52, 8.12, 3.02], [3.49, 3.19, 0.77], [0.28, 10.76, 4.27], [9.33, 0.21, 10.51], [10.58, 4.6, 9.57], [1.91, 10.01, 2.02], [8.24, 5.08, 7.98], [4.21, 2.44, 6.45], [4.48, 6.13, 4.65], [4.83, 9.81, 1.13]], "Sr": [[0.62, 3.83, 4.13], [8.69, 4.41, 5.46], [5.73, 0.59, 8.28], [7.43, 8.29, 5.3], [6.84, 2.59, 2.46], [8.44, 9.28, 9.68], [9.43, 0.57, 3.31], [10.37, 9.73, 6.7], [1.01, 5.76, 7.96], [9.25, 6.55, 2.5], [4.51, 9.8, 4.75], [5.59, 6.91, 2.08], [2.2, 1.11, 1.86], [1.04, 3.3, 10.97], [7.05, 4.05, 10.12], [4.4, 7.78, 9.11], [2.02, 11.08, 9.24]]}}, "density": {"method": "The volume that VASP's r²SCAN+rVV10 gave after the learned potential's quench.", "known_error": "It was 4% from the measured density (root mean square) in 45 oxide glasses and dense films.", "g_per_cm3": 3.6}, "thermal_conductivity": {"method": "Calculated by the harmonic theory of Allen and Feldman, in r²SCAN+rVV10 without spin, by our plane-wave PAW DFT code. That relaxed the cell's atoms again at its volume, to 0.003 eV/Å, and found its force constants by perturbation theory, at 500 eV and Γ. They were interpolated to 4×4×4 wavevectors, with the long-ranged forces of the Born charges. A mode's diffusivity sums its couplings to the others by the heat flux, and we gave that sum's delta function a Gaussian's standard deviation of 1.2 meV, which is four spacings of the lower half of the modes. The modes have Bose–Einstein statistics, and the structure is frozen at every temperature. Anharmonicity, the long free paths of sound waves, any electrons' heat and a film's interfaces are left out.", "known_error": "It usually reads low, and it failed its check on films. For about 55 bulk oxide glasses at room temperature, it gave a median 0.8 of the measured value, and 0.65 to 1.1 for eight in ten. About a quarter of those were measured as diffusivities, which we multiplied by our own heat capacities. For 19 oxide and nitride films the median was 0.8 too, but that range was 0.5 to 1.6, and it predicted the changes between one laboratory's films no better than assuming none. In–Zn and In–Ga–Zn oxides read 0.45 to 0.75, and no oxide of Hf or Zr could be checked. Other temperatures are nearly unchecked, and the cold values can be much lower still, as Si₃N₄'s was at 100 K.", "at_300_k_w_per_m_k": 0.82, "along_x_y_and_z_at_300_k_w_per_m_k": [0.785, 0.861, 0.814], "by_temperature_w_per_m_k": {"100 K": 0.415, "150 K": 0.579, "200 K": 0.69, "250 K": 0.766, "300 K": 0.82, "400 K": 0.888, "500 K": 0.926, "600 K": 0.949}}, "dielectric_response": {"method": "Perturbation theory in r²SCAN+rVV10 by our DFT code, on a shifted 2×2×2 mesh, with the ions' part from the harmonic modes at Γ. One soft mode can dominate that part in a cell.", "known_error": "These weren't themselves checked against measurements. In 356 oxide cells both constants were a median 2% above those of a method in VASP, whose static constant erred by about 25% against measured oxides. That one was 1.6 to 1.8 times too high for five of nine films with much La or Zr, and only 0.4 to 0.6 of the four highest measured constants, those of Nb₂O₅, SrTa₂O₆, LaLuO₃ and a bismuth borate.", "electronic_dielectric_constant": 2.82, "static_dielectric_constant": 10.1, "mean_born_charges_e": {"Al": 2.49, "O": -1.88, "Sr": 2.39}}, "run_times": ["r²SCAN+rVV10 relaxation, perturbation theory with a field and Allen–Feldman sums in our DFT code (99 atoms): 445 s on 16 vCPUs (AMD EPYC)."]}